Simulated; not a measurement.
{"formula": "BP", "space_group": "F-43m", "property": "the elastic constants, and the bulk, shear and Young's moduli", "method": {"name": "small strains, starting from the crystal as relaxed in PBE", "program": "our DFT code", "run_in": "PBE", "as_run": ["Our DFT code strained the relaxed crystal, in PBE."], "in_general": "The cell is strained slightly along each independent direction, its atoms are relaxed, and the elastic constants are read from the stresses, in the ground state's own method and magnetic order. The moduli are Hill's means for a dense polycrystal at 0 K. They say how a perfect crystal gives at first, and nothing of when it yields or breaks. Our DFT code, VASP or ABINIT gives the forces and stresses, and our own scripts fit the constants to them. Outside our DFT code they also relax the atoms, and they correct VASP's stress for its cutoff."}, "notes": ["Our DFT code strained the relaxed crystal, in PBE."], "structure": {"cell": {"a": 4.549}, "sites": [["B", "4a", 0, 0, 0], ["P", "4c", 0.25, 0.25, 0.25]], "relaxed_in": "PBE", "starting_structure": "a measured one from the Crystallography Open Database"}, "values": {"bulk_modulus_in_GPa": 162, "shear_modulus_in_GPa": 162, "Young's_modulus_in_GPa": 364}, "notes_on_the_results": {"notes": ["Elastic constants in GPa (atoms relaxed under strains of about 1%): C₁₁ = 339, C₁₂ = 73.3, C₄₄ = 184.", "A polycrystal, by Hill's mean: bulk modulus 162 GPa, shear modulus 162 GPa, Young's modulus 364 GPa, Poisson's ratio 0.13."]}, "run_times": {"this_calculation": ["Our DFT code, PBE relaxation in a fixed cell for the elastic constants, 2 runs (2 atoms, 9×9×9 k-mesh, 3 steps): 2 s each on 4 vCPUs (Intel Xeon)."]}}